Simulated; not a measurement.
{"formula": "Np2Pd2In", "space_group": "P4/mbm", "property": "electric field gradients and quadrupole couplings", "method": {"name": "r²SCAN", "program": "our DFT code", "known_error": "In our tests on 74 crystals, none a known magnet or with a U, 83 quadrupole couplings lay typically 10% from the measured ones, but small ones can be far off, and in four salts with nearly degenerate d orbitals Fe's Mössbauer splittings were mostly 1.6 to 3 times too large."}, "notes": ["The gradients are for atoms at rest. Vzz is the tensor's principal value of largest size. A coupling is the size of eQVzz/h, for the isotope's tabulated quadrupole moment Q (Stone, IAEA, INDC(NDS)-0833, 2021).", "Spin–orbit coupling is left out, which can move the gradients at and beside Np and In. In our tests it moved some heavy elements' by next to nothing, and Bi's in Bi₂Se₃ by over half.", "The gradient at Pd is what is left of large parts that cancel. In our repeats of gradients over 0.3 × 10²¹ V/m² that passed our other checks, our DFT code's and VASP's sizes differed by over a quarter at 3 of 36 sites of Pd and 12 of 55 of Pt.", "The gradients are those of the magnetic state, whose order, uneven filling of the orbitals or slight distortion can give a site a gradient or an asymmetry that the structure's symmetry forbids. Where it makes a site's atoms differ, the largest is given. An NQR line leaves out the hyperfine field of that order, which would split it.", "The remaining notes are on the crystal's structure and ground state.", "A partly filled 5f shell has several states in r²SCAN, and a calculation can end in one that is up to 0.1 eV per atom above the lowest, with another gap and another ranking of the magnetic orders. In our tests, r²SCAN's volumes for metals with moments on uranium, plutonium or americium ran from 6% too small to 15% too large.", "The ground state's moments on neptunium are the spins alone, without the orbital moments that spin–orbit coupling brings. The real moments on neptunium, and their order, may be quite different, and in many such metals they vanish.", "DFT can miss strong correlation in the 5f bands of neptunium, so the real states at the Fermi level may be quite different.", "r²SCAN can give a metal moments that are too large, or that the real one lacks, and can choose the wrong order."], "caution": "Some of these results are doubtful; see the notes after them.", "values": {"sites": {"Np": {"Vzz_1e21_V_per_m2": null}, "Pd": {"Vzz_1e21_V_per_m2": 10.2, "asymmetry": 0.5, "isotope": "105Pd", "quadrupole_coupling_size_MHz": 163, "highest_NQR_line_MHz": 46.8}, "In": {"Vzz_1e21_V_per_m2": 5.98, "asymmetry": 0.22, "Vzz_axis": "along c", "isotope": "115In", "quadrupole_coupling_size_MHz": 112, "highest_NQR_line_MHz": 18.5}}}, "structure": {"cell": {"a": 7.738, "c": 3.858}, "sites": [["Np", "4g", 0.1762, 0.6762, 0], ["Pd", "4h", 0.3723, 0.8723, 0.5], ["In", "2b", 0, 0, 0.5]], "relaxed_in": "r²SCAN", "starting_structure": "a calculated one from the Materials Project"}, "ground_state": {"method": "r²SCAN", "program": "our DFT code", "energy_above_hull_meV_per_atom": 0, "magnetic_order": "antiferromagnetic"}, "notes_on_the_results": {"notes": ["In 10²¹ V/m², Vzz comes out as +5.3 (asymmetry 0.50) at Np. That isn't given as a value, since the f shell may be partly filled, and this calculation can't be relied on for which of its orbitals are filled.", "By Löwdin's projections, In's p orbital along the axis of Vzz holds 0.66 electrons, and the two across it 0.75 each on average. These counts move charge from anions to cations, so they compare only between sites with like neighbours, and to about 0.03 electron. In our tests an imbalance of under 0.2 electron followed the gradient poorly.", "At Pd, a coarser mesh of k-points may change the gradient by up to a quarter, or by 0.04 × 10²¹ V/m² where it is small.", "The remaining notes are on the crystal's structure and ground state.", "In its magnetic order, a distortion strains the crystal by up to 0.3%, which is averaged out in the structure that is given."]}, "run_times": {"this_property": ["Our DFT code, r²SCAN single point with electric field gradients, 2 runs (20 atoms, spin-polarised): 2.5 min (200 k-points) and 4.8 min (392 k-points) on 16 vCPUs (AMD EPYC).", "Our DFT code, r²SCAN single point (20 atoms, 200 k-points, spin-polarised): 2.9 min on 16 vCPUs (AMD EPYC).", "Together these used 2.7 vCPU-hours."]}}